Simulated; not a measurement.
{"formula": "NdPd2Ge", "space_group": "Pnma", "property": "orbital make-up of the electronic states", "method": {"name": "r²SCAN, with Löwdin's projections of the states", "program": "our DFT code", "known_error": "In our tests on 61 crystals, our DFT code and VASP agreed within 0.05 eV on a centre and 1 point on a share nine times in ten, but another choice of orbitals often changes a share by 10 to 60% of itself, and typically moves a centre by 0.1 eV, or by 0.3 for an early metal's d and 0.7 for a metal's p."}, "notes": ["Our DFT code projects the states on free atoms' orbitals, made orthogonal by Löwdin's method, and our own script averages over energy, so counts and shares are approximate.", "A shell's centre is the mean energy of the middle 80% of its filled states, over all its element's atoms, and its marks are the means around their 10% and 90% points. Its count includes its share of the bonds, so a formally empty shell has one too.", "Energies are from the Fermi level, and states are counted down to −12 eV, or −17 for Nd 5d, Ge 4s and Ge 4p. A shell may have gaps between its marks, so its centre is a mean and needn't be a level. Weight in a distant band can pull a mark far out, and the centre too.", "Densities of states are of both spins, and are converged to about 5%, except beside narrow peaks and in dips. Those at the Fermi level are averaged over about 0.1 eV, so beside a steep edge they take in its tail.", "The rest of the states lies in shells that aren't named, such as most elements' outer s, or in no orbital, as between the atoms. Most metals' empty p shells aren't projected on, so their neighbours' counts and shares take in part of that weight.", "The d shell of Nd is wide enough to take in part of the neighbours' states, so its weight in the filled states and at the Fermi level can be too high.", "The remaining notes are on the crystal's structure and ground state.", "Nd is calculated as trivalent, with its 4f electrons held in the core, so their moment and levels are left out. Its PAW file is pslibrary's, regenerated with an added f projector that was set by agreement with VASP."], "structure": {"cell": {"a": 7.629, "b": 7.024, "c": 5.727}, "sites": [["Nd", "4c", 0.0327, 0.25, 0.1496], ["Pd", "8d", 0.177, 0.0523, 0.5889], ["Ge", "4c", 0.3771, 0.25, 0.8489]], "relaxed_in": "r²SCAN", "starting_structure": "a calculated one from the Materials Project"}, "values": {"filled_shells": {"Nd 5d": {"electrons_per_atom": 2.1, "centre_eV": -2.77, "lower_mark_eV": -6.4, "upper_mark_eV": -0.5}, "Pd 4d": {"electrons_per_atom": 9.3, "centre_eV": -3.44, "lower_mark_eV": -4.9, "upper_mark_eV": -2.1}, "Ge 4s": {"electrons_per_atom": 1.4, "centre_eV": -9.28, "lower_mark_eV": -10.1, "upper_mark_eV": -4.1}, "Ge 4p": {"electrons_per_atom": 3.0, "centre_eV": -3.32, "lower_mark_eV": -5.5, "upper_mark_eV": -0.7}}, "states_at_the_fermi_level_per_eV_per_atom": 0.4, "mean_states_per_eV_per_atom_in_ranges_from_the_fermi_level": {"−1.5 to 0 eV": 0.45, "−0.3 to 0 eV": 0.33, "0 to 0.3 eV": 0.44, "0 to 1.5 eV": 0.49}, "shares_at_the_fermi_level_percent": {"Nd 5d": 34, "Ge 4p": 27, "Pd 4d": 24, "Ge 4s": 1, "the rest": 14}, "states_at_the_fermi_level_per_eV_per_atom_of_its_element": {"Nd 5d": 0.54, "Pd 4d": 0.19, "Ge 4s": 0.019, "Ge 4p": 0.42}}, "ground_state": {"method": "r²SCAN", "program": "our DFT code", "energy_above_hull_meV_per_atom": 0, "magnetic_order_without_4f_moments": "none"}, "notes_on_the_results": {"notes": ["Within 1.5 eV of the Fermi level the density of states, per eV and atom and averaged over about 0.1 eV, is highest (0.61) at −0.80 eV. Within 1.5 eV of the Fermi level it is lowest (0.30) at −0.40 eV."]}, "run_times": {"this_property": ["Our DFT code, r²SCAN single point with density of states (16 atoms, 150 k-points, 1,080-point k-mesh for the density of states): 68 s on 16 vCPUs (AMD EPYC)."]}}